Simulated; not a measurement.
{"formula": "KHg(CN)2I", "space_group": "Cmcm", "property": "Bader charges", "method": {"name": "r²SCAN+rVV10, with Bader's analysis of the density", "program": "our DFT code", "known_error": "In our tests on over 100 crystals, our DFT code's and VASP's mean charges of an element differed by 0.01 e in the median, and by about 0.3 e at most, in perchlorates, where our DFT code's match a calculation with all the electrons."}, "notes": ["A Bader charge is not an oxidation state: in a salt it's usually smaller, and in an alloy it also counts how the atoms share the space.", "Our own script averages the atoms' charges, and gives any maximum of the density on a bond between two like atoms of a non-metal or metalloid to those atoms.", "The values leave out spin–orbit coupling.", "The remaining notes are on the crystal's structure and ground state.", "The gap in r²SCAN+rVV10 is typically 20 to 30% too narrow, by our tests.", "With spin–orbit coupling a gap in r²SCAN+rVV10 is usually too narrow, so it needn't be nearer the real one than the gap without."], "structure": {"cell": {"a": 4.394, "b": 15.98, "c": 9.542}, "sites": [["K", "4c", 0, 0.2373, 0.25], ["Hg", "4a", 0, 0, 0], ["C", "8f", 0, 0.1231, 0.5563], ["N", "8f", 0, 0.1934, 0.5857], ["I", "4c", 0, 0.553, 0.25]], "relaxed_in": "r²SCAN+rVV10", "starting_structure": "a calculated one from the Materials Project"}, "values": {"mean_charges_e": {"K": 0.89, "Hg": 0.74, "C": 0.86, "N": -1.38, "I": -0.58}, "mean_basin_volumes_Å3": {"K": 21.7, "Hg": 23.6, "C": 13.2, "N": 22.7, "I": 48.8}}, "ground_state": {"method": "r²SCAN+rVV10", "program": "our DFT code", "energy_above_hull_meV_per_atom": 368, "magnetic_order": "none"}, "run_times": {"this_property": ["Our DFT code, r²SCAN+rVV10 single point with Bader charges (14 atoms, 120 k-points): 25 s on 4 vCPUs (AMD EPYC)."]}}